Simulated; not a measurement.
{"formula": "Cd2FePuO6", "space_group": "R-3", "property": "relaxed structure and formation energy", "method": {"name": "r²SCAN+U (U = 2.5 eV on Fe and 1 eV on Pu)", "program": "dft", "known_error": "On 18 oxides and halides of Np and Pu in our tests, each left out of the fit of its elements' energies, it missed measured formation enthalpies by 0.04 eV per atom on average, but, partly against estimated enthalpies, it put some halides 0.05 to 0.27 too low."}, "notes": ["A learned potential took the relaxation's first steps, and DFT finished it. No distortion of lower symmetry was looked for, except any that an order of spins or orbitals brings, so the crystal may be unstable against one.", "The values with spin–orbit coupling rest on a further run, with no atom moved and the spins started along c. All the others leave it out.", "The hull is built from a list of measured and predicted phases of these elements, in the same method. Most of those were relaxed by a learned potential and then loosely by DFT, which in a few left the potential's cell as it was.", "The energies of the metals with a U, and of O₂, F₂ and Cl₂, each have a shift that is fitted to measured formation enthalpies.", "The density takes Pu's mass number as 244.", "The formation energy is relative to hcp Cd, Fe's fitted energy, Pu's fitted energy and O₂'s fitted energy.", "Our list of phases has no other structure of this formula, so none was compared.", "The moments on plutonium are the spins alone, without the orbital moment, which opposes the spin and is usually as large or larger. The real moments on plutonium, and their order, may be quite different, or they may vanish.", "Plutonium has no stable isotope, so this crystal is radioactive.", "The formation energy isn't corrected for spin–orbit coupling.", "In our tests on oxides, the gap in r²SCAN with a U missed measured ones by 0.5 eV on average, and was about as often too wide as too narrow.", "r²SCAN+U can choose the wrong magnetic order, or give one to a crystal that really has none."], "caution": "Some of these results are doubtful; see the notes after them.", "values": {"formation_energy_eV_per_atom": -1.964, "energy_above_hull_meV_per_atom": 78, "band_gap_eV": 1.47, "gap_is_direct": false, "least_direct_gap_eV": 1.56, "density_g_per_cm3": 8.07, "volume_Å3_per_atom": 12.78, "magnetic_order": "ferromagnetic", "kind_of_order_is_decided_in_this_method": true, "net_moment_μB_per_formula_unit": 8.0, "band_gap_with_spin_orbit_eV": 1.47, "dimensions_of_bonding": 3, "is_polar": false, "nearest_neighbours_Å": {"Fe–O": 2.03, "Pu–O": 2.15, "Cd–O": 2.19}, "neighbours": {"Cd": "6 O (3 at 2.19 and 3 at 2.65 Å)", "Fe": "6 O at 2.03 Å [FeO₆ octahedron]", "Pu": "6 O at 2.15 Å [PuO₆ octahedron]", "O": "1 Fe at 2.03 Å, 1 Pu at 2.15 Å and 2 Cd at 2.19 and 2.65 Å"}, "shortest_distances_of_other_pairs_Å": {"Cd–Pu": 3.31, "Cd–Fe": 3.32, "Cd–Cd": 3.67}, "lowest_mixture_of_other_formulas": [{"formula": "CdO", "space_group": "Fm-3m", "share_of_atoms": 0.4, "formation_energy_eV_per_atom": -1.331, "structure_is_from": "the Materials Project"}, {"formula": "PuO2", "space_group": "Fm-3m", "share_of_atoms": 0.3, "formation_energy_eV_per_atom": -3.613, "structure_is_from": "the Materials Project"}, {"formula": "Fe2O3", "space_group": "R-3c", "share_of_atoms": 0.25, "formation_energy_eV_per_atom": -1.703, "structure_is_from": "the Materials Project"}, {"formula": "O2", "share_of_atoms": 0.05}], "energy_above_that_mixture_meV_per_atom": 78}, "structure": {"cell": {"a": 5.533, "c": 14.455}, "sites": [["Cd", "6c", 0, 0, 0.2711], ["Fe", "3a", 0, 0, 0], ["Pu", "3b", 0, 0, 0.5], ["O", "18f", 0.0036, 0.3953, 0.7443]], "relaxed_in": "r²SCAN+U (U = 2.5 eV on Fe and 1 eV on Pu)", "before_relaxation": {"source": "a calculated one from the Alexandria database", "space_group": "R-3", "cell": {"a": 5.586, "c": 14.551}, "sites": [["Cd", "6c", 0, 0, 0.2701], ["Fe", "3a", 0, 0, 0], ["Pu", "3b", 0, 0, 0.5], ["O", "18f", 0.0033, 0.3975, 0.745]]}}, "notes_on_the_results": {"notes": ["Through its 6 O, Cd shares a face with 1 Pu, edges with 3 Cd and 3 Fe, and corners with 3 Pu. Through its 6 O, Fe shares edges with 6 Cd, and corners with 6 Pu. Through its 6 O, Pu shares faces with 2 Cd, and corners with 6 Cd and 6 Fe.", "Occupations of the d and f shells' natural orbitals, out of 1 for each spin, with U = 2.5 eV on Fe and 1 eV on Pu: Fe, majority 1.00 × 3, 0.98 × 2 and minority 0.26 × 2, 0.09, 0.08 × 2; Pu, majority 0.99 × 3, 0.34 × 3, 0.01 and minority 0.18 × 3, 0.07 × 2, 0.06, 0.01. These 5f orbitals are found without spin–orbit coupling, which would mix them, so the real states are combinations of them.", "The electrons with a U may settle in several states, and this is the lowest that a search found in this cell.", "The band gap is indirect, from the zone-boundary point k = (0.5, 0, 0.5) to the zone-boundary point k = (0, 0, 1.5). Both edges of the gap belong to the majority spin. The least direct gap within one spin lies at the zone-boundary point k = (0.5, 0, 0.5). Here k is in the reciprocal axes of the conventional cell."]}, "run_times": {"relaxation_and_ground_state": ["The learned potential PET-OMat, first guess at the structure, which DFT may not use (10 atoms): 11 s on 4 vCPUs (AMD EPYC).", "r²SCAN+U single point, 10 runs (10 atoms): from 19 s (4×4×4 k-mesh, light settings) to 8.3 min (100 k-points, spin-polarised) on 4 vCPUs, summing to 20 min.", "r²SCAN+U single point, 8 runs (spin-polarised): from 14 s (10 atoms, 4×4×4 k-mesh) to 4.9 min (40 atoms, 80 k-points) on 16 vCPUs (Intel Xeon), summing to 13 min.", "r²SCAN+U search for the lowest filling of the orbitals, 2 runs (10 atoms, spin-polarised, light settings): 2.3 min (3×3×3 k-mesh) and 2.5 min (25 k-points) on 4 vCPUs.", "r²SCAN+U relaxation (10 atoms, 4×4×4 k-mesh, spin-polarised, 7 steps): 17 min on 4 vCPUs (Intel Xeon).", "r²SCAN+U relaxation, 5 runs (spin-polarised): from 3.6 min (20 atoms, 36 k-points, 8 steps) to 14 min (10 atoms, 320 k-points, 3 steps) on 16 vCPUs (Intel Xeon), summing to 36 min.", "r²SCAN+U single point with band energies, 3 runs (10 atoms, 320 k-points, spin-polarised): from 39 s (bands at 59 k-points) to 77 s (bands at 260 k-points) on 16 vCPUs (Intel Xeon), summing to 2.7 min.", "r²SCAN+U single point with band energies (10 atoms, 48 k-points, bands at 17 k-points, spin-polarised): 61 s on 4 vCPUs (Intel Xeon).", "r²SCAN+U+SOC single point with band energies (10 atoms, 48 k-points, bands at 17 k-points): 69 s on 16 vCPUs (Intel Xeon).", "Together these used 17 vCPU-hours."]}}